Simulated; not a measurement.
{"formula": "Sr3La(CN2)2F5", "space_group": "Cm", "property": "barrier to an ion's migration", "of": {"ion": "Sr", "charge": 2, "mechanism": "vacancy", "path": "the easiest"}, "method": {"name": "r²SCAN in a supercell, on paths from nudged elastic bands in the learned potential PET-MAD", "program": "The DFT code, with UPET 0.3.1 and ASE 3.30 for the paths", "known_error": "For doubly charged ions in crystals without moments we have compared only four barriers with measurements, which plain r²SCAN missed by 0.1 to 0.3 eV, three of them too low."}, "notes": ["The barrier is the least energy, above the lowest form of one isolated vacancy, at which the hops that were found join into an endless path. The energy to make the vacancy, its binding to other defects, and zero-point motion are left out.", "The supercell has 75 atoms and repeats every 10.4 Å, with the crystal's lattice held. The vacancy is made by removing Sr²⁺, against a uniform background charge, so no polaron goes with it.", "The potential's own figures and the size corrections come from structures that the learned potential PET-MAD relaxed and DFT didn't. The potential was trained on r²SCAN, and has no notion of charge.", "Each energy has its own size correction, for the strain between the defect and its periodic copies, which the potential finds in a cell of 300 atoms. By a sum over point charges, the charge's interaction with its copies makes the barrier too high by about 0.8 eV divided by the static permittivity, which wasn't calculated.", "An element's sites are numbered in the order in which the structure lists them.", "The search follows a limited number of forms and hops, and can miss a lower path.", "Fixed settings of the search for hops, unless a run says otherwise: BFGS relaxes the defect's forms to 0.015 eV/Å or for 150 steps, whichever comes first. Each hop is first relaxed halfway along, in up to 5 of the roomiest ways past the atoms in between. Only hops that may bear on a barrier, and a few more, get a band, by one of those ways. Another way gets one only if its middle lies below that band's top, so a lower way can be missed. A band starts with 5 to 9 images between its ends, and has springs of 1 eV/Å² and the improved tangent. FIRE moves it to 0.3 eV/Å or for 25 steps, and then, with its top image climbing and looser limits for the others, to 0.04 eV/Å or for 80 steps. A band that passes a resting place is split there. A top image that hasn't settled is then moved on its own, by BFGS. A hop is given up if its ends relax to other places, if over 0.12 eV/Å is left on its top image, or if an atom jumps over 2.2 Å between images. In a larger cell BFGS relaxes each form and saddle to 0.01 eV/Å or for 110 steps, with a saddle kept from moving along its unstable mode, or along its band if none is found. It counts as lost there if its fastest atom's distance to one of its 4 nearest neighbours changes by over 0.3 Å. Any band still running 120 minutes into the search is stopped, and so is any relaxation at 180 minutes.", "Fixed settings of the denser bands in PET-MAD: up to 12 hops that still have no saddle, and may decide the easiest path or the barrier that was asked for, get such bands from two starts, and keep the lower. Those have 7 to 35 images between their ends, whatever number the run has set, and springs of 5 eV/Å². FIRE moves them whole for up to 250 steps, and only then do their top images climb, by BFGS. They are given up 220 minutes into the search, and in this potential the search's other two limits on time are 180 minutes longer than usual.", "Fixed settings of DFT's correction of a hop: it takes up to 10 quasi-Newton steps, which start from the potential's force constants and move no atom over 0.2 Å. They end once the next is predicted to change the energy by under 0.02 eV, or 0.06 after the last that is allowed, and that change is added. A saddle whose first forces reach 0.15 eV/Å (rms) is also tested by a step off it, if any step is left.", "The remaining notes are on the crystal's structure and ground state.", "The gap in r²SCAN is typically 20 to 30% too narrow, by our tests."], "values": {"barrier_eV": 0.92, "path_crosses_the_crystal": "along a", "hops_calculated_in_DFT": [{"between": "Sr2 and Sr2", "length_Å": 3.91, "direction": "in the ab plane", "saddle_above_the_lowest_form_eV": 0.92}], "energy_above_the_lowest_form_eV": {"Sr1": 0.0, "Sr2": 0.07}, "neighbours_of_the_moving_ion": {"at_the_limiting_saddle": "3 F at 2.29 to 2.48 Å and 2 N at 2.50 Å", "nearest_other_atom_there": "C at 3.01 Å", "nearest_F_there_had_they_not_moved": "1.97 to 2.61 Å", "nearest_F_when_it_is_on_its_lattice_site": "5 at 2.47 to 2.54 Å"}, "size_correction_in_the_barrier_eV": 0.01, "by_the_learned_potential_alone": {"barrier_eV": 0.95, "energies_along_the_limiting_hop_without_size_correction_eV": [0.0, 0.17, 0.52, 0.83, 0.93, 0.95, 0.74, 0.22, 0.0], "limiting_hop_bows_by_Å": 0.4}}, "structure": {"cell": {"a": 6.573, "b": 11.541, "c": 6.548, "beta": 119.81}, "sites": [["Sr", "2a", 0, 0, 0], ["Sr", "4b", 0.1735, 0.3418, 0.3314], ["La", "2a", 0.3319, 0, 0.6646], ["C", "4b", 0.1861, 0.2486, 0.8235], ["N", "4b", 0.1132, 0.3363, 0.7015], ["N", "4b", 0.2604, 0.1604, 0.9427], ["F", "2a", 0.4129, 0, 0.3367], ["F", "2a", 0.6592, 0, 0.0682], ["F", "2a", 0.924, 0, 0.5884], ["F", "4b", 0.061, 0.1383, 0.336]], "relaxed_in": "r²SCAN", "starting_structure": "a calculated one from the Materials Project"}, "ground_state": {"method": "r²SCAN", "program": "dft", "energy_above_hull_meV_per_atom": 0, "magnetic_order": "none"}, "notes_on_the_results": {"notes": ["As the potential relaxes it, without DFT, the vacancy is lowest at Sr1. It is 0.06 eV higher at Sr2.", "On the potential's vacancy and saddle, r²SCAN found forces of 0.14 eV/Å (rms). Relaxing them in r²SCAN moved atoms by up to 0.07 Å. That took 1 step for the vacancy and 1 step for the saddle.", "Of 7 candidate hops, the potential has a finished band for 5. With no correction for the cell's size, it has the limiting hop's top at 0.95 eV. The lowest hops that this calculation left to the potential are one from Sr2 to Sr2, of 3.65 Å along b, with its top at 1.12 eV; one from Sr1 to Sr2, of 4.21 Å, at 2.08 eV; one from Sr1 to Sr2, of 4.37 Å along ⟨122⟩, at 2.17 eV. Those with no finished band include one from Sr1 to Sr2, of 4.25 Å, whose roughly relaxed middle lies at 2.59 eV.", "By the potential alone, on structures that it relaxed and with its size corrections, joining hops into one network in the ab plane takes 0.32 eV more than its own easiest path.", "Joining hops into one network in all three directions takes 2.01 eV, by a calculation that rests partly on structures which only the potential relaxed.", "In the supercell the potential has 0.95 eV for the saddle that limits its own easiest path, and on the same structures, with no atom moved, a second potential, PET-OMat, has 0.85 eV."]}, "run_times": {"this_property": ["The learned potential PET-MAD, relaxations and nudged elastic bands for a vacancy's hops, then single points of the smaller cell in PET-OMat (74 atoms, at least 5 paths, minima and saddles relaxed again with 299 atoms): 15 min on 16 vCPUs (AMD EPYC).", "The learned potential PET-MAD, finite-difference Hessian to precondition DFT's steps, 3 runs (74 atoms): 95 s to 1.7 min each on 4 vCPUs (AMD EPYC), summing to 4.9 min.", "r²SCAN single point, 6 runs (74 atoms, 1 k-point, charged cell): 20 to 22 s each on 4 vCPUs (AMD EPYC), summing to 2.1 min.", "Together these used 4.6 vCPU-hours."]}}